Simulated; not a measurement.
{"formula": "Bi2MgTe4", "space_group": "R-3m", "property": "one free layer's structure and bands, and the energy to peel it off the crystal", "method": {"name": "r²SCAN+rVV10, with HSE06 for the gap that is marked so", "program": "dft", "known_error": "In our tests its exfoliation energies lay within the wide scatter of measurements for three crystals and 35% under the one measurement for a fourth, the gaps of 11 monolayers were on average a fifth narrower than tunnelling spectra give on a substrate (which itself narrows them), and the ionisation energies of three dichalcogenides were within 0.15 eV of the usual values on a substrate, so that with the narrow gaps their affinities came out 0.4 to 0.6 eV too large, while wide-gap BN's ionisation energy was 1.5 eV too small. Those tests were all without HSE06."}, "notes": ["Here k is in the reciprocal vectors of the layer's cell.", "The layer's other figures leave out spin–orbit coupling.", "The shortest contact between the crystal's layers is Te–Te.", "The layer was relaxed with about 14 Å of vacuum between its images, keeping its symmetry, and wasn't tested for distortions or unstable vibrations. Its cell is converged to about 0.3% by its stress, with any steps made between relaxations in fixed cells.", "The space group and the ground state are the bulk crystal's, as are the sizes of the errors in the later notes, though their warnings about the method hold for the layer too.", "The remaining notes are on the crystal's structure and ground state.", "The ground state's two gaps alone don't show whether spin–orbit coupling has inverted the bands.", "Without spin–orbit coupling, the gap in r²SCAN+rVV10 of a compound of Pb, Bi or Po can be far wider than the real one, as it is in PbTe and Bi₂Te₃.", "With spin–orbit coupling a gap in r²SCAN+rVV10 is usually too narrow, unless the bands are inverted, so it needn't be nearer the real one than the gap without."], "caution": "Some of these results are doubtful; see the notes after them.", "values": {"exfoliation_energy_meV_per_Å2": 18.8, "exfoliation_energy_meV_per_atom": 44, "layer_band_gap_eV": 1.46, "layer_gap_is_direct": false, "layer_least_direct_gap_eV": 1.64, "layer_valence_top_at": "a point near k = (0.08, 0.05)", "layer_conduction_bottom_at": "Γ", "layer_band_gap_hse06_eV": 1.61, "layer_band_gap_with_spin_orbit_eV": 0.56, "layer_ionisation_energy_eV": 5.4, "layer_electron_affinity_eV": 3.94, "layer_magnetic_order": "none", "layer_thickness_between_outermost_nuclei_Å": 10.9, "layer_strain_when_freed_percent": -0.3, "layer_spacing_in_the_crystal_Å": 13.94, "shortest_contact_between_layers_Å": 3.96}, "structure": {"free_layer": {"layer_group_in_its_standard_setting": "p-3m1", "cell": {"a": 4.335, "b": 4.335, "gamma": 120.0}, "columns": ["element", "x", "y", "height_Å"], "atoms": [["Bi", 0.6667, 0.3333, -3.733], ["Bi", 0.3333, 0.6667, 3.733], ["Mg", 0.0, 0.0, 0.0], ["Te", 0.0, 0.0, -5.449], ["Te", 0.3333, 0.6667, -1.613], ["Te", 0.6667, 0.3333, 1.613], ["Te", 0.0, 0.0, 5.449]], "relaxed_in": "r²SCAN+rVV10"}, "bulk_crystal": {"cell": {"a": 4.347, "c": 41.814}, "sites": [["Bi", "6c", 0, 0, 0.4224], ["Mg", "3a", 0, 0, 0], ["Te", "6c", 0, 0, 0.1301], ["Te", "6c", 0, 0, 0.2947]], "relaxed_in": "r²SCAN+rVV10", "starting_structure": "a calculated one, made by putting other elements into a structure from the Materials Project or the Crystallography Open Database and relaxing it with the learned potential PET-OMat"}}, "ground_state": {"method": "r²SCAN+rVV10", "program": "dft", "energy_above_hull_meV_per_atom": 9, "magnetic_order": "none"}, "notes_on_the_results": {"notes": ["Where the edges lie is less sure than the gap, since other valleys may come close.", "In HSE06, by the DFT code, at the same positions and without spin–orbit coupling, the layer's gap is 1.61 eV, indirect by 0.25 eV. The crystal's gap in HSE06 is 1.18 eV.", "In the DFT code's r²SCAN+rVV10, the layer's gap is 0.56 eV with spin–orbit coupling and 1.46 eV without."]}, "run_times": {"this_property": ["r²SCAN+rVV10 single point, 8 runs (7 atoms): from 9 s (25 k-points, cell with vacuum) to 14 s (72 k-points) on 4 vCPUs (AMD EPYC), summing to 92 s.", "r²SCAN+rVV10 relaxation in a fixed cell, 3 runs (7 atoms, 36 k-points, cell with vacuum): from 14 s (4 steps) to 15 s (5 steps) on 4 vCPUs (AMD EPYC), summing to 44 s.", "r²SCAN+rVV10 single point with band energies, 4 runs (7 atoms, cell with vacuum): from 15 s (36 k-points, bands at 33 k-points) to 16 s (27 k-points, bands at 36 k-points) on 4 vCPUs (AMD EPYC), summing to 62 s.", "r²SCAN+rVV10 single point with band energies, 2 runs (7 atoms, bands at 57 k-points, cell with vacuum): 7 s (27 k-points) and 11 s (36 k-points) on 16 vCPUs (AMD EPYC).", "HSE06 single point with band energies, 2 runs (7 atoms): 28 s (100 k-points, bands at 4 k-points) and 35 s (36 k-points, bands at 5 k-points, cell with vacuum) on 16 vCPUs (AMD EPYC).", "r²SCAN+rVV10+SOC single point with band energies, 2 runs (7 atoms, 25 k-points, cell with vacuum): 14 s (bands at 12 k-points) and 23 s (with a search for the band edges over many further k-points) on 16 vCPUs (AMD EPYC).", "Together these used 45 vCPU-minutes."]}}